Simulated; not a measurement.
{"step": "Mo((CH3)3CN)2(N(CH3)2)2* → Mo((CH3)3CN)2(N(CH3)2)* + N(CH3)2*", "covered_by": "CH3*, 9 in the cell, or 5.4 a nm²", "face": "Mo(321)", "about": "Part of a network of reactions for the thermal atomic layer deposition of Mo on itself. The slab was cut from the crystal at rev-vdW-DF2's lattice (a = 3.149 Å), and is 8.2 Å thick, with its lowest 45% of atoms held. It has narrow (110) terraces, between close-packed steps. In rev-vdW-DF2's tests of this slab with Cl, CO and an adatom, a finer k-mesh than the energies' moved an energy of adsorption by up to 0.02 eV (0.9%), a wider cell (where the site was the same) by 0.010 eV (0.5%), and more held layers by 0.007 eV (0.4%), where the percentages are of those energies' mean size.", "method": "Plane-wave PAW DFT in our DFT code. rev-vdW-DF2 made the structures and vibrations, from starts that learned potentials proposed, and r²SCAN+rVV10, optB88-vdW and RPBE are single points on those structures. optB88-vdW is close kin to rev-vdW-DF2, so their agreement shows little. RPBE has no dispersion, so it binds large fragments too weakly, to the slab and to each other. A star marks what is adsorbed. Energies are electronic, with no zero-point energy unless they say so. PET-MAD ran with D3 dispersion. The slab is Mo99, with its lowest 45 atoms held, in a cell of 1.67 nm² by 27.5 Å, with a dipole correction. Its k-mesh is 2×2 shifted for structures and 2×2 shifted for energies, which are extrapolated from a Gaussian smearing of 0.2 eV. Each energy had a search for lower electronic states. rev-vdW-DF2's also tested for a magnet, and the other methods have spin only where it found one. In a bond or a structure the slab's atoms are marked (s) and the layer's (l), and z is from the slab's highest atom under the layer alone. Atoms count as bonded within 1.22 times the sum of their covalent radii plus 0.1 Å, and hollows of different stacking aren't told apart. Wavenumbers are with the slab held still, so by the reduced mass the stretch of a bond to one of its atoms is too low, by up to about half where that atom is much the lighter. The layer is held still too, so the stretch of a heavy atom's bond to one of its light atoms can be several times too low. The layer's copies are spectators, and whatever the equation names is added to them. Every structure has that same count, which stay whole on the slab but are arranged anew, and its energy is taken against the layer alone, as its own search arranged it, which needn't be the lowest way. What is added can squeeze the spectators into the rest of a small cell, which can cost more than on a wide face at this coverage. Only a metal atom that is added, bare or in a complex, may bond to spectators, and not if one of its ligands is their like. Any other bond to one counts as another species, and so as another step. Whether such a layer would form, or last at a process's temperature, isn't tested here. Each reactant and product is at its lowest found, in a cell of its own with the whole layer. But Mo((CH3)3CN)2(N(CH3)2)2* was sought by landing the free molecule, so a lower form may lie behind a barrier. A path may pass through such a form, and the values still count from the given one.", "the_layer_alone_in_rev-vdW-DF2": {"copies_by_their_bonds": {"C to 2 Mo": 5, "C to 3 Mo": 3, "C to 3 Mo; H to 1 Mo": 1}}, "search": "The learned potential PET-MAD began 18 scans and 40 guesses with the bonds half made, tried tops in 64 further arrangements of the spectators, and refined the lowest. Another search began from a low pose of Mo((CH3)3CN)2(N(CH3)2)2* that DFT had relaxed, and DFT also tried pulling that apart. DFT tried only the lowest few paths, and a lower one may exist. Moves between sites, of the spectators too, are taken to be faster than the step.", "known_errors": ["Against 15 barriers of small molecules on Ru, Rh, Ir and NiAl, derived from measurements (three are those of functionals that match molecular beams, one of them RPBE), the mean absolute error was 0.41 eV (46% of the mean size) in rev-vdW-DF2, 0.50 (55%) in r²SCAN+rVV10, 0.35 (39%) in optB88-vdW and 0.16 (18%) in RPBE. On average rev-vdW-DF2 put the 7 from the gas 0.56 eV (77%) too low, the 5 splittings on the surface 0.29 eV (31%) too low and the 3 recombinations 0.28 eV (22%) too high. In rev-vdW-DF2, 29 differences between them of over 0.2 eV (0.87 on average) were 58% off, and 86% had the right sign. So rev-vdW-DF2 missed our pass mark (0.2 eV and 25%, with differences under 50% off and 85% right in sign). RPBE met it. Trends between faces are barely tested. No measured case had a halogen, a precursor or a large ligand, or was on Mo or a silicide.", "In all 26 whole reactions that were checked against tabulated enthalpies (of metal halides, carbonyls and RuO₄), all four methods put the way from the gaseous precursor to the film too far uphill, by a mean 1.6 to 1.9 eV a molecule (47% to 57% of the mean size). Their spread doesn't show this error, and how it's shared among the steps is unknown.", "That check is of clean faces. Among spectators only two values were checked, water's binding among O on Ru and CO's barrier to burning among O on Rh (with 0.44 of a layer, against the measured 0.5), and the mean absolute error was 0.18 eV (20% of the mean size) in rev-vdW-DF2, 0.33 (37%) in r²SCAN+rVV10, 0.18 (21%) in optB88-vdW and 0.27 (30%) in RPBE. These are too few for a pass.", "A lower arrangement may exist. A fragment that is no step's reactant has seldom had such a start.", "Of 161 random states and tops on covered faces, a search twice as long from another seed found one lower by over 0.1 eV for 29 (18%), by 1.12 eV at most, and only a higher one for 25. It found one for 1 of the 2 that had none.", "In 14 random cases with no spin in the narrower cells, VASP's r²SCAN+rVV10 gave the saddles' heights over their two ends within 0.008 eV of this program's on average (1.0% of their mean size), and 0.04 eV at worst."], "outcome": "The top is a saddle that was converged on DFT's forces, with a negative curvature along its mode. DFT relaxations from its two sides gave the structures before and after it. Those could stop at 0.05 eV/Å, so either may be a shelf and no true minimum.", "top_above_the_reactants_eV": {"covered": {"rev-vdW-DF2": 0.77, "r²SCAN+rVV10": 0.87, "optB88-vdW": 0.74, "RPBE": 0.59, "range": "0.28 eV, 38% of their mean size (0.13 eV without RPBE)"}}, "top_above_the_free_molecule_eV": {"covered": {"rev-vdW-DF2": -0.94, "r²SCAN+rVV10": -1.42, "optB88-vdW": -1.04, "RPBE": 4.32, "range": "5.74 eV, 297% of their mean size (0.48 eV without RPBE)", "signs": "differ, but only by RPBE's"}}, "entrance": "PET-MAD pressed the molecule through the layer onto the slab and lifted it off in several ways, and DFT relaxed only the highest point of the lowest one or two, with the height of its centre held and springs that keep its bonds from stretching far, which can raise it. A point whose layer then moved by over 0.8 Å is passed over, so the easiest way in may be lower. It lay 5.1 Å from the slab, and at -0.15 eV against the free molecule in rev-vdW-DF2. So no clear barrier over the gas was seen, but the potential may hide one further in.", "rates": {"about": "By transition-state theory, at kT/h over the highest in free energy of the top and the two sides, with no tunnelling, diffusion or count of equivalent paths. Where two fragments meet, a constant is per site, and is to be multiplied by both coverages. The adsorbate's atoms vibrate harmonically on a rigid slab, with imaginary modes and those under 50 cm⁻¹ raised to that, which understates the entropy of what is loosely bound. They leave out the layer's own vibrations and the entropy of its arrangements. The products apart have no energy here, so no rise to them is counted.", "°C": [200, 300, 400], "forward": {"rev-vdW-DF2_zero_point_change_to_the_top_eV": -0.07, "rev-vdW-DF2_prefactor_over_the_top_at_300_°C_per_s": "7.2e+12", "log10_rate_constant_per_s": {"rev-vdW-DF2": [5.4, 6.7, 7.7], "r²SCAN+rVV10": [4.3, 5.8, 6.9], "optB88-vdW": [5.8, 7.0, 7.9], "RPBE": [7.3, 8.3, 9.0], "range": [3.0, 2.5, 2.1], "range_without_RPBE": [1.5, 1.2, 1.0]}}, "from_the_gas": {"about": "Of an ideal gas that is trapped at every collision, and then either leaves or takes this step, on 15 sites a nm². It assumes a free way to where the path begins, which may be a ready hole in the layer, so the real chance may be orders of magnitude lower.", "collisions_per_site_and_s_at_10_Pa": [4500.0, 4100.0, 3700.0], "log10_chance_per_collision_if_the_way_in_is_free": {"rev-vdW-DF2": [-2.1, -3.8, -5.0], "r²SCAN+rVV10": [0.0, -0.1, -1.4], "optB88-vdW": [-1.1, -2.9, -4.2], "RPBE": [-58.1, -50.0, -44.3], "range": [58.1, 49.9, 42.9], "range_without_RPBE": [2.1, 3.7, 3.6]}}}, "in_rev-vdW-DF2": {"apart": {"Mo((CH3)3CN)2(N(CH3)2)2*": "Mo to 3 Mo; N to 2 Mo (×2); N to 1 Mo"}, "along_the_path": {"before": {"eV_against_the_top_on_the_structures_mesh": -0.3, "parting_Mo1–N34_Å": 2.2, "bonded": "Mo to 3 Mo; N to 2 Mo (×2); N to 1 Mo"}, "top": {"eV_against_the_top_on_the_structures_mesh": 0.0, "parting_Mo1–N34_Å": 3.12, "bonded": "Mo to 3 Mo; N to 1 Mo (×2); N to 2 Mo"}, "after": {"eV_against_the_top_on_the_structures_mesh": -0.22, "parting_Mo1–N34_Å": 3.77, "bonded": "Mo to 3 Mo; N to 1 Mo (×3)"}}, "at_the_top": {"bonds_to_the_slab_Å": {"Mo1–Mo(s)": [2.52, 2.9, 2.95], "N15–Mo(s)": [2.05], "N29–Mo(s)": [2.13, 2.3], "N34–Mo(s)": [2.07]}, "own_bonds_Å": {"C2–C6": 1.53, "C6–C7": 1.54, "C6–C11": 1.54, "Mo1–N15": 1.94, "C6–N15": 1.48, "C16–C20": 1.53, "C20–C21": 1.53, "C20–C25": 1.53, "Mo1–N29": 2.09, "C20–N29": 1.5, "C30–N34": 1.44, "N34–C35": 1.45, "Mo1–N43": 1.99, "C39–N43": 1.44, "N43–C44": 1.46}, "bader_charge_e": -1.52, "bader_charges_e": {"Mo1": 1.24, "C2": 0.02, "C6": 0.35, "C7": 0.02, "C11": 0.01, "N15": -1.15, "C16": 0.01, "C20": 0.35, "C21": -0.03, "C25": 0.01, "N29": -1.2, "C30": 0.33, "N34": -1.08, "C35": 0.35, "C39": 0.33, "N43": -1.07, "C44": 0.32}, "work_function_eV": {"the_layer_alone": 3.74, "with_it": 3.27}, "wavenumbers_cm-1": "3 62 72 88 97 102 112 120 126 129 149 151 164 167 187 193 204 215 224 232 245 253 265 273 278 281 289 305 311 322 326 329 329 347 354 367 373 382 389 402 405 461 498 502 507 527 531 534 607 772 777 885 889 890 895 896 911 929 931 936 951 998 1002 1009 1011 1031 1034 1048 1055 1091 1101 1140 1141 1143 1153 1191 1195 1198 1203 1212 1218 1317 1326 1330 1331 1336 1353 1360 1373 1376 1388 1392 1396 1403 1406 1410 1413 1421 1422 1425 1426 1429 1432 1435 1441 1444 1447 1454 1463 1466 1478 2690 2733 2818 2844 2856 2871 2875 2878 2896 2899 2903 2923 2939 2945 2950 2953 2971 2973 2984 2989 2990 2997 2999 3002 3010 3015 3017 3018 3055 3060", "to_the_nearest_spectators_Å": ["H24–H(l) 1.86", "H17–H(l) 1.91", "H14–H(l) 1.94"], "structure_Å": "Mo1 0.00 0.00 1.85; C2 0.68 2.10 4.58; H3 0.80 1.04 4.81; H4 -0.39 2.35 4.56; H5 1.14 2.68 5.39; C6 1.35 2.48 3.25; C7 2.84 2.11 3.34; H8 3.34 2.29 2.38; H9 3.35 2.69 4.13; H10 2.94 1.04 3.57; C11 1.11 3.98 3.05; H12 0.05 4.22 3.22; H13 1.72 4.58 3.74; H14 1.35 4.28 2.01; N15 0.78 1.76 2.08; C16 -3.01 2.22 2.78; H17 -3.49 2.55 1.85; H18 -3.59 2.61 3.64; H19 -1.99 2.65 2.82; C20 -2.94 0.69 2.80; C21 -4.35 0.14 2.61; H22 -5.08 0.63 3.27; H23 -4.40 -0.94 2.80; H24 -4.73 0.37 1.58; C25 -2.45 0.24 4.18; H26 -1.45 0.63 4.40; H27 -2.43 -0.86 4.26; H28 -3.13 0.62 4.96; N29 -2.08 0.18 1.69; C30 -0.20 -3.63 1.72; H31 -0.03 -3.64 2.82; H32 -0.44 -4.69 1.44; H33 0.72 -3.32 1.21; N34 -1.31 -2.78 1.36; C35 -2.31 -2.91 2.40; H36 -3.24 -2.38 2.13; H37 -2.57 -3.98 2.57; H38 -1.93 -2.52 3.36; C39 2.52 -1.90 2.51; H40 2.72 -1.96 1.43; H41 2.51 -2.93 2.92; H42 3.36 -1.37 3.00; N43 1.27 -1.23 2.77; C44 0.88 -1.42 4.16; H45 1.64 -1.01 4.86; H46 -0.08 -0.93 4.39; H47 0.76 -2.50 4.40; Mo(s) 0.74 -0.86 -0.82; Mo(s) -1.28 0.72 -0.21; Mo(s) 1.13 2.08 0.08; Mo(s) -3.49 -0.58 0.05; Mo(s) -1.60 -2.31 -0.64; H(l) -6.47 0.91 1.18; H(l) -2.87 4.06 0.85; H(l) 3.19 4.85 1.79"}}, "notes": ["On the clean face's lowest proposed path DFT found no saddle, as it only falls towards the products, so there is no top to compare.", "In RPBE the reactant lies above the free molecule at this structure, so barriers and rates from that state mean little there."], "doubts": ["Some of these results are doubtful; see the notes after them."], "notes_on_the_results": {"doubts": ["In rev-vdW-DF2 1 of 7 starts of Mo((CH3)3CN)2(N(CH3)2)2* didn't stay as they were. The lowest of those became Mo((CH3)3CN)(N(CH3)2)2* + (CH3)3CN*, 0.29 eV above the given state, which may be short-lived.", "In rev-vdW-DF2 3 of 7 starts of Mo((CH3)3CN)2(N(CH3)2)2* on the clean face didn't stay as they were. The lowest of those became Mo((CH3)3CN)2(N(CH3)2)* + N(CH3)2*, 1.67 eV below the given state, which may be short-lived.", "On a rigid slab the saddle has no imaginary mode, so its lowest one is left out of the rates."]}, "run_times": ["a search for a fragment's layers with the learned potential PET-MAD (207 atoms): 4,960 s on 16 vCPUs (AMD EPYC).", "anneals by molecular dynamics, and relaxations with a learned potential, and not DFT (135 atoms): 32 s on one shared H100.", "relaxations with a learned potential, and not DFT (135 atoms): 1 s on one shared H100.", "rev-vdW-DF2 relaxation of a slab in our DFT code, 5 runs (135 atoms): 162 to 413 s each on 16 vCPUs (AMD EPYC, Intel Xeon).", "rev-vdW-DF2 single point on a slab in our DFT code, with a search for lower electronic states, 4 runs (135 to 182 atoms): 81 to 1,655 s each on 16 vCPUs (AMD EPYC, Intel Xeon).", "a search for a fragment's poses with the learned potential PET-MAD (146 atoms): 4,624 s on 16 vCPUs (Intel Xeon).", "a search for a step's saddles with the learned potential PET-MAD, 3 runs (146 to 182 atoms): 1,384 to 5,302 s each on 16 vCPUs (AMD EPYC, Intel Xeon).", "a search for a fragment's poses among spectators with the learned potential PET-MAD (182 atoms): 2,999 s on 16 vCPUs (Intel Xeon).", "rev-vdW-DF2 search for a saddle and its ends in our DFT code, with the learned potential PET-MAD choosing the steps, 3 runs (182 atoms): 1,241 to 7,168 s each on 16 vCPUs (AMD EPYC).", "r²SCAN+rVV10 single point on a slab in our DFT code, with a search for lower electronic states, 2 runs (135 to 182 atoms): 338 to 378 s each on 16 vCPUs (AMD EPYC, Intel Xeon).", "optB88-vdW single point on a slab in our DFT code, with a search for lower electronic states, 2 runs (135 to 182 atoms): 104 to 119 s each on 16 vCPUs (AMD EPYC).", "RPBE single point on a slab in our DFT code, with a search for lower electronic states, 2 runs (135 to 182 atoms): 73 to 84 s each on 16 vCPUs (AMD EPYC).", "rev-vdW-DF2 force constants of an adsorbate by finite differences in our DFT code, 8 runs (182 atoms): 1,235 to 2,560 s each on 16 vCPUs (AMD EPYC, Intel Xeon)."]}